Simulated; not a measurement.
{"formula": "FeCr2O4", "space_group": "Fd-3m", "property": "the elastic constants, and the bulk, shear and Young's moduli", "method": {"name": "small strains, starting from the crystal as relaxed in BLYP", "program": "our DFT code", "run_in": "BLYP", "as_run": ["Our DFT code strained the relaxed crystal, in BLYP."], "in_general": "The cell is strained slightly along each independent direction, its atoms are relaxed, and the elastic constants are read from the stresses, in the ground state's own method and magnetic order. The moduli are Hill's means for a dense polycrystal at 0 K. They say how a perfect crystal gives at first, and nothing of when it yields or breaks. Our DFT code, VASP or ABINIT gives the forces and stresses, and our own scripts fit the constants to them. Outside our DFT code they also relax the atoms, and they correct VASP's stress for its cutoff.", "caveats": ["The ground state's runs didn't search the filling of the open d or f shell, so a state of lower energy, perhaps with a gap, may have been missed."]}, "notes": ["Our DFT code strained the relaxed crystal, in BLYP."], "structure": {"origin_choice": 2, "cell": {"a": 8.481}, "sites": [["Fe", "8a", 0.125, 0.125, 0.125], ["Cr", "16d", 0.5, 0.5, 0.5], ["O", "32e", 0.2615, 0.2615, 0.2615]], "relaxed_in": "BLYP", "starting_structure": "a measured one from the Crystallography Open Database"}, "values": {"bulk_modulus_in_GPa": 167, "shear_modulus_in_GPa": 73, "Young's_modulus_in_GPa": 191}, "notes_on_the_results": {"notes": ["Elastic constants in GPa (atoms relaxed under strains of about 2%): C₁₁ = 241, C₁₂ = 129, C₄₄ = 87.3.", "A polycrystal, by Hill's mean: bulk modulus 167 GPa, shear modulus 73.1 GPa, Young's modulus 191 GPa, Poisson's ratio 0.31."]}, "run_times": {"this_calculation": ["Our DFT code, BLYP relaxation in a fixed cell for the elastic constants, 3 runs (14 atoms, 12×12×12 k-mesh, spin-polarised): from 31 s (2 steps) to 4.5 min (5 steps) on 16 vCPUs (AMD EPYC), summing to 9.0 min."]}}